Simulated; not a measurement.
{"formula": "Sc2TiAlN", "space_group": "P4/mmm", "property": "plasma frequency and Fermi velocity", "method": {"name": "r²SCAN", "program": "The DFT code and BoltzTraP2 26.3.1", "known_error": "In our tests on 28 metals, its plasma frequencies missed the measured ones by 13% in the median and were mostly too high, most of all in the magnets Fe and FeSn, at 1.7 and 2.6 times the measured."}, "notes": ["BoltzTraP2 interpolated the bands from 135 irreducible k-points. The sums over the Fermi surface are at 300 K, without spin–orbit coupling. The plasma frequency is Drude's, unscreened. All electrons are taken to have one mean free path λ, which isn't calculated. Correlations that make electrons heavier are left out.", "These are the figures of the magnetic order that is given, and can change much with that order."], "caution": "The crystal's structure or ground state is in some doubt; see the notes after the results.", "structure": {"cell": {"a": 4.408, "c": 4.123}, "sites": [["Sc", "2e", 0, 0.5, 0.5], ["Ti", "1a", 0, 0, 0], ["Al", "1c", 0.5, 0.5, 0], ["N", "1b", 0, 0, 0.5]], "relaxed_in": "r²SCAN", "starting_structure": "a calculated one from the Alexandria database"}, "values": {"plasma_frequency_eV": 3.06, "rms_fermi_velocity_1e5_m_per_s": 3.44, "resistivity_times_mean_free_path_1e-16_ohm_m2": 18.6, "lowest_plasma_frequency_eV": 2.96, "highest_plasma_frequency_eV": 3.26, "resistivity_times_mean_free_path_along_best_axis_1e-16_ohm_m2": 16.0, "resistivity_times_mean_free_path_along_worst_axis_1e-16_ohm_m2": 20.3}, "ground_state": {"method": "r²SCAN", "program": "dft", "energy_above_hull_meV_per_atom": 52, "magnetic_order": "antiferromagnetic"}, "notes_on_the_results": {"notes": ["The plasma frequency is 2.96 eV in the ab plane and 3.26 along c, with a root mean square of 3.06. On their own k-mesh, these sums have 0.49 states per eV and atom at the Fermi level.", "The resistivity times λ is 20.3 × 10⁻¹⁶ Ω m² in the ab plane and 16.0 along c, with a harmonic mean of 18.6.", "The remaining notes are on the crystal's structure and ground state.", "Only some starts reach its moments, and DFT often gives such a metal moments that the real one lacks, so this one's may not be real."]}, "run_times": {"this_property": ["r²SCAN single point with band energies, 3 runs (10 atoms, 512 k-points, spin-polarised): from 16 s (bands at 60 k-points) to 23 s (bands at 320 k-points) on 16 vCPUs (AMD EPYC), summing to 55 s.", "BoltzTraP2, band interpolation and Boltzmann transport, 2 runs (10 atoms, 10 bands): 4 s (60 irreducible k-points) and 5 s (135 irreducible k-points) on 4 vCPUs (AMD EPYC).", "Together these used 15 vCPU-minutes."]}}